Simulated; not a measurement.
{"formula": "LiTl3F6", "space_group": "Fm-3m", "property": "phonon spectrum", "method": {"name": "harmonic phonons by finite displacements in r²SCAN", "program": "The DFT code for the forces and phonopy 4.13 for the interpolation, with our own scripts for the force constants and sums", "known_error": "In our tests of r²SCAN on insulators without moments, the highest optical frequency at Γ, without any longitudinal shift, was typically 1.3% from the measured one (91 crystals) and the entropy at 298 K 1.2% (62), with nine in ten within about 6 and 4%, but one soft polar mode was 30% too low."}, "notes": ["The force constants are from frozen waves at 8 distinct wavevectors, on a superlattice that is at least 24 Å across.", "The LO–TO splitting is from Born charges and ε∞ found by perturbation theory with r²SCAN.", "The sums over the modes are given whether or not the crystal survives to each temperature, and leave out anharmonicity and thermal expansion.", "An instability between the calculated wavevectors could be missed, as could a weak one to a uniform strain.", "The Debye temperature is that of a Debye spectrum with the same mean frequency, and can lie far from the usual one, which rests on the sound waves.", "The dispersion's lines are in the reciprocal axes of the conventional cell, and run from Γ up to the wave that doubles the primitive cell. At ζ = 0 the longitudinal modes have their shift for that direction.", "The vibrations are calculated without spin–orbit coupling, which can shift them with such heavy atoms.", "The remaining notes are on the crystal's structure and ground state.", "The gap of a halide in r²SCAN is typically 25 to 35% too narrow, by our tests."], "values": {"has_imaginary_modes": false, "highest_frequency_cm-1": 468, "optical_frequencies_at_gamma_cm-1": [45, 45, 45, 48, 48, 48, 51, 51, 51, 122, 122, 122, 123, 123, 123, 152, 152, 152, 275, 275, 275, 292, 292, 398, 398, 398, 468], "frequencies_at_zone_boundary_cm-1": {"L": [29, 29, 40, 40, 45, 50, 64, 64, 90, 90, 91, 91, 97, 117, 117, 145, 145, 146, 146, 186, 222, 246, 246, 330, 345, 345, 375, 375, 449, 454], "X": [31, 31, 35, 35, 35, 62, 68, 74, 74, 84, 110, 110, 120, 120, 133, 143, 143, 143, 143, 182, 228, 276, 276, 292, 308, 386, 397, 397, 409, 450]}, "dispersion_cm-1": {"(ζ, 0, 0)": {"ζ = 0": [0, 0, 0, 45, 45, 45, 48, 48, 51, 51, 51, 77, 122, 122, 122, 123, 123, 152, 152, 152, 191, 275, 275, 292, 292, 345, 398, 398, 430, 468], "ζ = 1/2": [24, 24, 40, 40, 40, 49, 57, 61, 61, 83, 84, 84, 122, 122, 128, 133, 133, 149, 149, 185, 193, 275, 275, 292, 303, 353, 398, 398, 424, 463], "ζ = 1": [31, 31, 35, 35, 35, 62, 68, 74, 74, 84, 110, 110, 120, 120, 133, 143, 143, 143, 143, 182, 228, 276, 276, 292, 308, 386, 397, 397, 409, 450]}, "(ζ, ζ, 0)": {"ζ = 0": [0, 0, 0, 45, 45, 45, 48, 48, 51, 51, 51, 77, 122, 122, 122, 123, 123, 152, 152, 152, 191, 275, 275, 292, 292, 345, 398, 398, 430, 468], "ζ = 1/2": [28, 30, 37, 40, 44, 54, 64, 70, 82, 86, 90, 92, 107, 124, 132, 133, 139, 146, 150, 198, 201, 246, 283, 296, 341, 345, 375, 399, 436, 456], "ζ = 1": [31, 31, 35, 35, 35, 62, 68, 74, 74, 84, 110, 110, 120, 120, 133, 143, 143, 143, 143, 182, 228, 276, 276, 292, 308, 386, 397, 397, 409, 450]}, "(ζ, ζ, ζ)": {"ζ = 0": [0, 0, 0, 45, 45, 45, 48, 48, 51, 51, 51, 77, 122, 122, 122, 123, 123, 152, 152, 152, 191, 275, 275, 292, 292, 345, 398, 398, 430, 468], "ζ = 1/4": [21, 21, 40, 43, 43, 48, 56, 56, 67, 73, 73, 79, 115, 120, 120, 132, 132, 151, 151, 177, 201, 256, 256, 320, 320, 338, 390, 390, 436, 465], "ζ = 1/2": [29, 29, 40, 40, 45, 50, 64, 64, 90, 90, 91, 91, 97, 117, 117, 145, 145, 146, 146, 186, 222, 246, 246, 330, 345, 345, 375, 375, 449, 454]}}, "density_of_states": {"bin_width_cm-1": 25, "percent_of_modes": [1, 16, 11, 10, 9, 16, 1, 4, 3, 1, 4, 3, 4, 4, 1, 6, 1, 4, 3]}, "mean_frequency_cm-1": 174, "mean_frequency_by_element_cm-1": {"Li": 278, "Tl": 68, "F": 210}, "debye_temperature_of_the_mean_frequency_K": 334, "widest_gap_cm-1": 18, "branch_groups": [{"branches": 21, "range_cm-1": [0, 228], "kinetic_energy_percent": {"F": 57, "Tl": 41}}, {"branches": 9, "range_cm-1": [246, 468], "kinetic_energy_percent": {"F": 67, "Li": 29}}], "zero_point_energy_meV_per_atom": 32.4, "vibrational_free_energy_meV_per_atom": {"50 K": 31, "100 K": 25, "200 K": 0, "298 K": -34, "600 K": -183, "1000 K": -439}, "vibrational_entropy_J_per_K_mol_atoms": {"50 K": 7.5, "100 K": 16.5, "200 K": 29.4, "298 K": 38.3, "600 K": 54.9, "1000 K": 67.5}, "isochoric_heat_capacity_J_per_K_mol_atoms": {"50 K": 10.0, "100 K": 15.9, "200 K": 21.1, "298 K": 22.9, "600 K": 24.4, "1000 K": 24.7}, "isochoric_specific_heat_at_298_K_J_per_g_K": 0.313, "mean_on_site_force_constant_N_per_m": {"Li": 33, "Tl": 119, "F": 68}, "rms_displacement_along_one_axis_at_298_K_Å": {"Li": 0.15, "Tl": 0.146, "F": 0.165}, "rms_displacement_along_one_axis_at_0_K_Å": {"Li": 0.097, "Tl": 0.043, "F": 0.079}}, "structure": {"cell": {"a": 8.49}, "sites": [["Li", "4a", 0, 0, 0], ["Tl", "4b", 0.5, 0.5, 0.5], ["Tl", "8c", 0.25, 0.25, 0.25], ["F", "24e", 0.244, 0, 0]], "relaxed_in": "r²SCAN", "starting_structure": "a calculated one from the Open Quantum Materials Database"}, "ground_state": {"method": "r²SCAN", "program": "dft", "energy_above_hull_meV_per_atom": 10, "magnetic_order": "none"}, "notes_on_the_results": {"notes": ["The optical frequencies at Γ are without the shift of the longitudinal modes, which takes none above the highest.", "The zone's boundary is listed only where a wave doubles the cell. The softest mode there has 96% of its kinetic energy on Tl, and moves the atoms mostly across the wavevector. Tl moves furthest.", "The remaining notes are on the crystal's structure and ground state.", "The crystal's relaxation began in space group I4/m with 10 atoms in the primitive cell, and ended within 0.03 Å of the higher symmetry of space group Fm-3m."]}, "run_times": {"this_property": ["r²SCAN single point, 13 runs: from 6 s (10 atoms, 4×4×4 k-mesh) to 30 s (20 atoms, 32 k-points) on 4 vCPUs (Intel Xeon), summing to 4.4 min.", "r²SCAN single point, 25 runs (40 atoms, 16 k-points): 7 to 26 s each on 16 vCPUs, summing to 6.5 min.", "r²SCAN DFPT permittivity and Born charges with their ground state (10 atoms, 4×4×4 k-mesh, further k-points of its own for the field's response): 10 s on 16 vCPUs (Intel Xeon).", "phonopy, phonon spectrum and thermal properties from given force constants (10 atoms): 3 s on 4 vCPUs (AMD EPYC).", "phonopy, phonon density of states from given force constants (10 atoms): 3 s on 4 vCPUs (AMD EPYC).", "phonopy, phonon dispersion from given force constants (10 atoms): 2 s on 4 vCPUs (AMD EPYC).", "Together these used 2.1 vCPU-hours."]}}